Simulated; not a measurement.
{"formula": "CeAuSb2", "space_group": "P4/nmm", "property": "orbital make-up of the electronic states", "method": {"name": "r²SCAN+rVV10, with Löwdin's projections of the states", "program": "our DFT code", "known_error": "In our tests on 61 crystals, our DFT code and VASP agreed within 0.05 eV on a centre and 1 point on a share nine times in ten, but another choice of orbitals often changes a share by 10 to 60% of itself, and typically moves a centre by 0.1 eV, or by 0.3 for an early metal's d and 0.7 for a metal's p."}, "notes": ["Our DFT code projects the states on free atoms' orbitals, made orthogonal by Löwdin's method, and our own script averages over energy, so counts and shares are approximate.", "A shell's centre is the mean energy of the middle 80% of its filled states, over all its element's atoms, and its marks are the means around their 10% and 90% points. Its count includes its share of the bonds, so a formally empty shell has one too.", "Energies are from the Fermi level, and states are counted down to −12 eV, or −17 for Ce 5d, Sb 5s and Sb 5p. A shell may have gaps between its marks, so its centre is a mean and needn't be a level. Weight in a distant band can pull a mark far out, and the centre too.", "Densities of states are of both spins, and are converged to about 5%, except beside narrow peaks and in dips. Those at the Fermi level are averaged over about 0.1 eV, so beside a steep edge they take in its tail.", "The rest of the states lies in shells that aren't named, such as most elements' outer s, or in no orbital, as between the atoms. Most metals' empty p shells aren't projected on, so their neighbours' counts and shares take in part of that weight.", "The d shell of Ce is wide enough to take in part of the neighbours' states, so its weight in the filled states and at the Fermi level can be too high.", "These states are calculated without spin–orbit coupling, which would split Au 5d, Ce 4f and Sb 5p.", "The remaining notes are on the crystal's structure and ground state.", "r²SCAN leaves the 4f electron of trivalent Ce at the Fermi level, which can make an insulator a metal. A partly filled 4f shell has several states in r²SCAN, and a calculation can end in one that is up to 0.1 eV per atom above the lowest.", "r²SCAN+rVV10 can give a metal moments that are too large, or that the real one lacks, and can choose the wrong order."], "caution": "The crystal's structure or ground state is in some doubt; see the notes after the results.", "values": {"filled_shells": {"Ce 5d": {"electrons_per_atom": 2.3, "centre_eV": -2.92, "lower_mark_eV": null, "upper_mark_eV": -0.8}, "Ce 4f": {"electrons_per_atom": 1.2, "centre_eV": -0.47, "lower_mark_eV": -1.8, "upper_mark_eV": -0.1}, "Au 5d": {"electrons_per_atom": 9.7, "centre_eV": -4.87, "lower_mark_eV": -6.0, "upper_mark_eV": -3.0}, "Sb 5s": {"electrons_per_atom": 1.6, "centre_eV": -9.41, "lower_mark_eV": -10.9, "upper_mark_eV": -4.6}, "Sb 5p": {"electrons_per_atom": 3.4, "centre_eV": -2.91, "lower_mark_eV": -6.2, "upper_mark_eV": -0.8}}, "states_at_the_fermi_level_per_eV_per_atom": 0.47, "mean_states_per_eV_per_atom_in_ranges_from_the_fermi_level": {"−1.5 to 0 eV": 0.62, "−0.3 to 0 eV": 0.7, "0 to 0.3 eV": 0.38, "0 to 1.5 eV": 1.87}, "shares_at_the_fermi_level_percent": {"Ce 4f": 53, "Sb 5p": 26, "Ce 5d": 12, "Au 5d": 3, "Sb 5s": 2, "the rest": 4}, "states_at_the_fermi_level_per_eV_per_atom_of_its_element": {"Ce 5d": 0.23, "Ce 4f": 1.01, "Au 5d": 0.055, "Sb 5s": 0.022, "Sb 5p": 0.24}}, "structure": {"origin_choice": 2, "cell": {"a": 4.418, "c": 10.281}, "sites": [["Ce", "2c", 0.25, 0.25, 0.2539], ["Au", "2a", 0.75, 0.25, 0], ["Sb", "2b", 0.75, 0.25, 0.5], ["Sb", "2c", 0.25, 0.25, 0.8237]], "relaxed_in": "r²SCAN+rVV10", "starting_structure": "a calculated one from the Materials Project"}, "ground_state": {"method": "r²SCAN+rVV10", "program": "our DFT code", "energy_above_hull_meV_per_atom": 8, "magnetic_order": "antiferromagnetic", "kind_of_order_is_decided_in_this_method": false}, "notes_on_the_results": {"notes": ["Part of Ce 5d lies far down, among the s bands, which pull its lower mark down to −8.5 eV, so that isn't given as a value.", "Within 1.5 eV of the Fermi level the density of states, per eV and atom and averaged over about 0.1 eV, is highest (5.46) at +1.40 eV. Within 1.5 eV of the Fermi level it is lowest (0.36) at +0.20 eV.", "The remaining notes are on the crystal's structure and ground state.", "The magnetic order is undecided, since the lowest states are too close to rank with confidence.", "A distortion to a lower symmetry strains the crystal by up to 0.3%, which is averaged out in the structure that is given."]}, "run_times": {"this_property": ["Our DFT code, r²SCAN+rVV10 single point with density of states (16 atoms, 128 k-points, 840-point k-mesh for the density of states, spin-polarised): 9.7 min on 16 vCPUs (AMD EPYC)."]}}